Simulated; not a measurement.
{"formula": "MoS2", "space_group": "P6_3/mmc", "property": "a dopant's or impurity's charge states, levels and formation energy", "of": {"defect": "Li on Mo's site"}, "series": ["Guests on Mo's site in MoS2 (P6_3/mmc)", "Li on Mo's site in different crystals"], "results": {"r²SCAN+rVV10": {"method": {"name": "r²SCAN+rVV10 supercell at one k-point, searched from several starting structures in PBEsol, corrected for its size, and set against HSE06's band edges, with the energies of the states that are stable or nearly so from a larger supercell of 114 atoms at four k-points", "program": "VASP 6.6.1 for the supercells and the alignment of the band edges, and our DFT code for the host's permittivities, gap in HSE06 and competing phases, with our own scripts for the search, the relaxations and the size correction", "known_error": "As it's run here, against 16 measured levels of s and p elements on a site (12 in Si or Ge), this method was 0.09 eV off on average, or 7% of the gap (34% at worst), where guessing mid-gap is 31% off. That passed our mark. It gave no value for 2 more. The tests of the method as it's run here weren't blind: the calculation, and our rules for which values count, were refined after results on those cases had been seen, though nothing was fitted to them. Formation energies were checked only for 8 interstitial 3d metals in Si, and were 0.43 eV (16%) from measured ones on average, and mostly too low.", "formation_energies": "They are VASP's, all shifted by under 0.01 eV, which is our DFT code's difference from it on single points at a charge of −1, each with its own elements. That is because VASP's PAW files here are lighter."}, "values": {"host_band_gap_in_HSE06_eV": 1.48, "stable_charges": [0, -1, -2, -3], "further_charges_may_be_stable": true, "transition_levels": [{"charges": "0/-1", "above_valence_band_eV": 0.27, "below_conduction_band_eV": 1.21}, {"charges": "-1/-2", "above_valence_band_eV": 0.83, "below_conduction_band_eV": 0.65}, {"charges": "-2/-3", "above_valence_band_eV": 1.24, "below_conduction_band_eV": 0.23}], "formation_energy_with_fermi_level_at_valence_band_top_eV": {"+1": 3.96, "0": 3.87, "-1": 4.14, "-2": 4.96, "-3": 6.21}, "formation_energy_with_fermi_level_in_mid_gap_eV": 3.4, "growth_for_these_energies": {"favours_the_defect": "most", "chemical_potentials_from_elements_at_0_K_eV": {"Li": -2.27, "Mo": -2.97}, "in_equilibrium_with": ["elemental S", "solid Li₂S from the Materials Project"]}, "capture_of_a_carrier": {"check_of_the_relaxation_energy": {"method": "r²SCAN+rVV10 in VASP, on its own structures, corrected for each cell's size", "in_the_first_supercell_at_one_k_point_eV": 0.06, "in_114_atoms_with_four_k_points_eV": 0.04}, "charge_before": -2, "captures": "hole", "zero_phonon_line_eV": 0.83, "relaxation_energy_eV": 0.06, "mean_phonon_energy_meV": null, "huang_rhys_factor": null, "classical_barrier_to_nonradiative_capture_eV": null, "emission_peak_if_radiative_eV": 0.77, "emission_width_at_300_K_eV": 0.13}}, "bader_charges": {"method": "Bader's partition of r²SCAN+rVV10's density in our DFT code, on VASP's structures and spins, in units of e. They are usually much smaller than formal charges.", "by_the_cell's_charge": {"0": {"guest": 0.88, "atom_that_it_replaces": 1.32, "nearest_neighbours": [{"element": "S", "count": 6, "mean_charge": -0.69, "in_the_perfect_crystal": -0.66}]}, "−1": {"guest": 0.88, "atom_that_it_replaces": 1.32, "nearest_neighbours": [{"element": "S", "count": 6, "mean_charge": -0.73, "in_the_perfect_crystal": -0.66}]}, "−2": {"guest": 0.88, "atom_that_it_replaces": 1.32, "nearest_neighbours": [{"element": "S", "count": 6, "mean_charge": -0.76, "in_the_perfect_crystal": -0.66}]}, "−3": {"guest": 0.88, "atom_that_it_replaces": 1.32, "nearest_neighbours": [{"element": "S", "count": 6, "mean_charge": -0.79, "in_the_perfect_crystal": -0.66}]}}}, "second_code": {"method": "Our DFT code repeated the stable states in r²SCAN+rVV10 as single points on VASP's structures and spins, with its own PAW files and its own energies of the elements. It then searched each for a lower electronic state, with the spin free and the atoms held. The structures, the band edges, any change in a larger supercell and any hydrogen-like estimate are taken from the first calculation, so those aren't checked.", "levels_above_valence_band": {"(0/−1)": {"VASP_eV": 0.27, "dft_eV": 0.25, "difference_as_percent_of_the_gap": -0.7}, "(−1/−2)": {"VASP_eV": 0.83, "dft_eV": 0.8, "difference_as_percent_of_the_gap": -1.7}, "(−2/−3)": {"VASP_eV": 1.24, "dft_eV": 1.23, "difference_as_percent_of_the_gap": -1.2}}, "formation_energy_from_the_elements_in_mid_gap": {"VASP_eV": 4.11, "dft_eV": 4.11, "difference_as_percent": 0.0}, "search_by_charge": {"0": "It found no state more than 0.05 eV lower.", "−1": "It found no state more than 0.05 eV lower.", "−2": "It found no state more than 0.05 eV lower.", "−3": "It found no state more than 0.05 eV lower."}}, "g0w0": {"method": "Our DFT code ran G₀W₀ from r²SCAN, without spin–orbit coupling, on the host's own cell, with a k-mesh of 5×5×2, and on the defect's closed shells, with the supercell's 54 sites and one k-point. A closed shell's quasiparticle gives the level with the atoms held, and our own code corrects that for the cell's size, taking its charge as a point. It also adds the change that treating the layers as dielectric slabs makes to r²SCAN+rVV10's level in that cell. VASP's energy of the relaxation that follows is added where an electron leaves, and subtracted where one arrives. A level that takes several electrons at once is the mean of its steps. These levels weren't converged in the cell's size or checked against measurements, and a d or f level can depend strongly on the functional from which G₀W₀ starts.", "host's_gap_eV": 1.41, "levels": {"(−2/−3)": {"r²SCAN+rVV10's_level_as_percent_of_HSE06's_gap": 84, "doubt": "Our DFT code warned of this quasiparticle, or it mixes several of r²SCAN's orbitals.", "G₀W₀'s_level_above_its_valence_band_eV": 1.35, "as_percent_of_its_gap": 95, "steps": [{"from_charge": -3, "to_charge": -2, "G₀W₀'s_level_with_the_atoms_held_eV": 1.4, "r²SCAN+rVV10's_relaxation_energy_eV": 0.04, "change_in_a_larger_supercell_eV": -0.1}]}}}}, "HSE06": {"method": {"name": "HSE06 supercell at one k-point, with the atoms relaxed from where r²SCAN+rVV10 left them after a search in PBEsol, and also from where the other hybrid did, and corrected for its size, with r²SCAN+rVV10's changes of energy in a larger supercell of 114 atoms at four k-points", "program": "Our DFT code, after the semilocal runs in VASP 6.6.1, with our own scripts for the search, the relaxations and the size correction", "known_error": "As it's run here, against 18 measured levels of s and p elements on a site (13 in Si or Ge), this method was 0.08 eV off on average, or 9% of the gap (36% at worst), and mostly too high, where guessing mid-gap is 32% off. That passed our mark. The tests of the method as it's run here weren't blind: the calculation, and our rules for which values count, were refined after results on those cases had been seen, though nothing was fitted to them."}, "values": {"host_band_gap_eV": 1.35, "stable_charges": [0, -1, -2, -3], "further_charges_may_be_stable": true, "transition_levels": [{"charges": "0/-1", "above_valence_band_eV": 0.07, "below_conduction_band_eV": 1.28}, {"charges": "-1/-2", "above_valence_band_eV": 0.65, "below_conduction_band_eV": 0.69}, {"charges": "-2/-3", "above_valence_band_eV": 1.1, "below_conduction_band_eV": 0.25}], "capture_of_a_carrier": {"check_of_the_relaxation_energy": {"method": "r²SCAN+rVV10 in VASP, on its own structures, corrected for each cell's size", "in_the_first_supercell_at_one_k_point_eV": 0.01, "in_114_atoms_with_four_k_points_eV": 0.01}, "charge_before": -1, "captures": "electron", "zero_phonon_line_eV": 0.69, "relaxation_energy_eV": 0.02, "mean_phonon_energy_meV": null, "huang_rhys_factor": null, "classical_barrier_to_nonradiative_capture_eV": null, "emission_peak_if_radiative_eV": 0.67, "emission_width_at_300_K_eV": 0.08}}}, "DD-RSH-CAM": {"method": {"name": "DD-RSH-CAM supercell at one k-point, with the atoms relaxed from where r²SCAN+rVV10 left them after a search in PBEsol, and also from where the other hybrid did, and corrected for its size, with r²SCAN+rVV10's changes of energy in a larger supercell of 114 atoms at four k-points", "program": "Our DFT code, after the semilocal runs in VASP 6.6.1, with our own scripts for the search, the relaxations and the size correction", "known_error": "As it's run here, against 16 measured levels of s and p elements on a site (13 in Si or Ge), this method was 0.10 eV off on average, or 10% of the gap (42% at worst), and mostly too high, where guessing mid-gap is 31% off. That passed our mark. It gave no value for 2 more. The tests of the method as it's run here weren't blind: the calculation, and our rules for which values count, were refined after results on those cases had been seen, though nothing was fitted to them."}, "values": {"host_band_gap_eV": 1.38, "stable_charges": [0, -1, -2, -3], "further_charges_may_be_stable": true, "transition_levels": [{"charges": "0/-1", "above_valence_band_eV": 0.1, "below_conduction_band_eV": 1.28}, {"charges": "-1/-2", "above_valence_band_eV": 0.69, "below_conduction_band_eV": 0.69}, {"charges": "-2/-3", "above_valence_band_eV": 1.12, "below_conduction_band_eV": 0.26}], "capture_of_a_carrier": {"check_of_the_relaxation_energy": {"method": "r²SCAN+rVV10 in VASP, on its own structures, corrected for each cell's size", "in_the_first_supercell_at_one_k_point_eV": 0.01, "in_114_atoms_with_four_k_points_eV": 0.01}, "charge_before": -1, "captures": "electron", "zero_phonon_line_eV": 0.69, "relaxation_energy_eV": 0.02, "mean_phonon_energy_meV": null, "huang_rhys_factor": null, "classical_barrier_to_nonradiative_capture_eV": null, "emission_peak_if_radiative_eV": 0.67, "emission_width_at_300_K_eV": 0.08}}}}, "agreement": "The functionals r²SCAN+rVV10, HSE06 and DD-RSH-CAM agree that this defect can turn negative (an acceptor level), and that it is stable at a charge of 0, −1, −2 and −3. A level counts here however deep it is, and needn't dope the crystal. Further charges may be stable in each. Of the levels that can be compared, (0/−1) differs most: r²SCAN+rVV10, HSE06 and DD-RSH-CAM put it 18%, 5% and 7% of the way up their gaps, and differ by 13% of the gap. These results aren't independent: the hybrids start from r²SCAN+rVV10's structures and spins, or from each other's, and try no other charge, and r²SCAN+rVV10 takes HSE06's band edges.", "formation_energy_from_the_elements_in_mid_gap": {"about": "The guest comes from its element at 0 K, and any atom that it replaces returns to its own, so no compound limits their chemical potentials. The Fermi level is in the middle of HSE06's gap, and each method has its own lowest charge there. The elements have r²SCAN's structures and magnetic orders in each method, but for weak moments and moves worth under 0.05 eV, and any change that r²SCAN found in a larger supercell is added in each. Unless it's noted otherwise, the r²SCAN and rev-vdW-DF2 values are VASP's, shifted by our DFT code's difference from it on single points in r²SCAN. The HSE06 value comes from the same code and supercells as its levels, with no dispersion forces. The rev-vdW-DF2 value comes from single points in VASP on r²SCAN's structures and spins, at each charge within 0.5 eV of the lowest in r²SCAN. HSE06's and rev-vdW-DF2's formation energies haven't been checked against measurements. The charge in mid-gap is −1 in r²SCAN+rVV10, −2 in HSE06, −1 in rev-vdW-DF2. HSE06's value rests on elemental Mo, and a hybrid is poorly suited to a metal with partly filled d bands.", "r²SCAN+rVV10": {"program": "VASP, shifted towards our DFT code", "charge": -1, "energy_eV": 4.11}, "HSE06": {"program": "our DFT code", "charge": -2, "energy_eV": 4.47, "by_charge_with_fermi_level_at_valence_band_top_eV": {"0": 5.1, "−1": 5.17, "−2": 5.82, "−3": 6.92}}, "rev-vdW-DF2": {"program": "VASP, shifted towards our DFT code", "charge": -1, "energy_eV": 3.95}, "agreement": {"on_the_sign": "they agree", "spread_eV": 0.52, "spread_as_percent_of_the_mean_size": 12}}, "explaining_quantities": {"about": "These are for the first supercell, and the charges that came out stable, except those whose energy is only an estimate. Each functional relaxes from the last one's structure, and stops once it's predicted to gain under 8 meV more (16 in r²SCAN, after its first step), so distances may be a few hundredths of an Å off its own minimum, or still the last one's. One k-point can split bonds that should be equal, by as much as 6% for a soft centre in a narrow gap, and so a splitting of that size doesn't show a real distortion. A guest's move off its site may be false too. Orbitals are Kohn–Sham ones at the supercell's one k-point, which misses the band edges, and count from that functional's own valence-band top with no correction for the cell's charge, so they aren't transition levels. The nearest atoms needn't all be bonded.", "host_band_edges_on_r²SCAN+rVV10's_structure_with_the_mean_potentials_aligned": {"r²SCAN+rVV10": {"valence_band_top_eV": 0.0, "conduction_band_bottom_eV": 1.02}, "HSE06": {"valence_band_top_eV": -0.29, "conduction_band_bottom_eV": 1.19}}, "host_static_permittivity_in_r²SCAN_principal_values": [5.8, 14.8, 14.8], "r²SCAN+rVV10": {"moments_and_shares": "within VASP's atomic spheres", "nearest_atoms_of_the_replaced_atom_Å": {"S": [2.4, 2.4, 2.4, 2.4, 2.4, 2.41]}, "by_charge": {"0": {"no_atom_moved_in_this_functional": true, "nearest_atoms_Å": {"S": [2.47, 2.47, 2.48, 2.48, 2.48, 2.49]}, "guest_off_its_site_Å": 0.02, "largest_move_of_a_host_atom_Å": 0.1, "the_cell's_moment_μB": 1, "moment_on_the_guest_μB": 0.0, "highest_filled_orbital": {"eV": -0.34, "percent_on_the_guest": 0}, "lowest_empty_orbital": {"eV": -0.06, "percent_on_the_guest": 0}}, "-1": {"no_atom_moved_in_this_functional": true, "nearest_atoms_Å": {"S": [2.46, 2.47, 2.47, 2.47, 2.49, 2.49]}, "guest_off_its_site_Å": 0.02, "largest_move_of_a_host_atom_Å": 0.11, "the_cell's_moment_μB": 2, "moment_on_the_guest_μB": 0.0, "highest_filled_orbital": {"eV": 0.05, "percent_on_the_guest": 0}, "lowest_empty_orbital": {"eV": 0.44, "percent_on_the_guest": 0}}, "-2": {"no_atom_moved_in_this_functional": true, "nearest_atoms_Å": {"S": [2.45, 2.47, 2.47, 2.47, 2.47, 2.48]}, "guest_off_its_site_Å": 0.03, "largest_move_of_a_host_atom_Å": 0.11, "the_cell's_moment_μB": 1, "moment_on_the_guest_μB": 0.0, "highest_filled_orbital": {"eV": 0.52, "percent_on_the_guest": 0}, "lowest_empty_orbital": {"eV": 0.81, "percent_on_the_guest": 0}}, "-3": {"no_atom_moved_in_this_functional": true, "nearest_atoms_Å": {"S": [2.44, 2.46, 2.46, 2.47, 2.47, 2.48]}, "guest_off_its_site_Å": 0.03, "largest_move_of_a_host_atom_Å": 0.09, "the_cell's_moment_μB": 0, "highest_filled_orbital": {"eV": 0.81, "percent_on_the_guest": 0}, "lowest_empty_orbital": {"eV": 1.13, "percent_on_the_guest": 0}}}}, "HSE06": {"moments_and_shares": "Hirshfeld's and Voronoi's, in our DFT code", "nearest_atoms_of_the_replaced_atom_Å": {"S": [2.39, 2.39, 2.39, 2.39, 2.39, 2.39]}, "by_charge": {"0": {"nearest_atoms_Å": {"S": [2.46, 2.46, 2.47, 2.47, 2.47, 2.47]}, "guest_off_its_site_Å": 0.02, "largest_move_of_a_host_atom_Å": 0.1, "the_cell's_moment_μB": 1, "moment_on_the_guest_μB": 0.01, "highest_filled_orbital": {"eV": -0.46, "percent_on_the_guest": 1}, "lowest_empty_orbital": {"eV": 0.24, "percent_on_the_guest": 2}}, "-1": {"nearest_atoms_Å": {"S": [2.45, 2.46, 2.46, 2.46, 2.47, 2.48]}, "guest_off_its_site_Å": 0.02, "largest_move_of_a_host_atom_Å": 0.11, "the_cell's_moment_μB": 2, "moment_on_the_guest_μB": 0.02, "highest_filled_orbital": {"eV": -0.03, "percent_on_the_guest": 2}, "lowest_empty_orbital": {"eV": 0.86, "percent_on_the_guest": 2}}, "-2": {"nearest_atoms_Å": {"S": [2.44, 2.45, 2.45, 2.46, 2.46, 2.46]}, "guest_off_its_site_Å": 0.03, "largest_move_of_a_host_atom_Å": 0.11, "the_cell's_moment_μB": 1, "moment_on_the_guest_μB": 0.01, "highest_filled_orbital": {"eV": 0.48, "percent_on_the_guest": 2}, "lowest_empty_orbital": {"eV": 1.34, "percent_on_the_guest": 2}}, "-3": {"nearest_atoms_Å": {"S": [2.43, 2.44, 2.45, 2.45, 2.46, 2.46]}, "guest_off_its_site_Å": 0.03, "largest_move_of_a_host_atom_Å": 0.09, "the_cell's_moment_μB": 0, "highest_filled_orbital": {"eV": 0.92, "percent_on_the_guest": 2}, "lowest_empty_orbital": {"eV": 1.44, "percent_on_the_guest": 0}}}}, "DD-RSH-CAM": {"moments_and_shares": "Hirshfeld's and Voronoi's, in our DFT code", "nearest_atoms_of_the_replaced_atom_Å": {"S": [2.39, 2.39, 2.39, 2.39, 2.39, 2.39]}, "by_charge": {"0": {"nearest_atoms_Å": {"S": [2.46, 2.46, 2.47, 2.47, 2.47, 2.47]}, "guest_off_its_site_Å": 0.02, "largest_move_of_a_host_atom_Å": 0.1, "the_cell's_moment_μB": 1, "moment_on_the_guest_μB": 0.01, "highest_filled_orbital": {"eV": -0.44, "percent_on_the_guest": 1}, "lowest_empty_orbital": {"eV": 0.28, "percent_on_the_guest": 2}}, "-1": {"nearest_atoms_Å": {"S": [2.45, 2.46, 2.46, 2.46, 2.47, 2.48]}, "guest_off_its_site_Å": 0.02, "largest_move_of_a_host_atom_Å": 0.11, "the_cell's_moment_μB": 2, "moment_on_the_guest_μB": 0.02, "highest_filled_orbital": {"eV": -0.02, "percent_on_the_guest": 2}, "lowest_empty_orbital": {"eV": 0.88, "percent_on_the_guest": 2}}, "-2": {"nearest_atoms_Å": {"S": [2.44, 2.45, 2.46, 2.46, 2.46, 2.46]}, "guest_off_its_site_Å": 0.04, "largest_move_of_a_host_atom_Å": 0.11, "the_cell's_moment_μB": 1, "moment_on_the_guest_μB": 0.01, "highest_filled_orbital": {"eV": 0.46, "percent_on_the_guest": 2}, "lowest_empty_orbital": {"eV": 1.33, "percent_on_the_guest": 2}}, "-3": {"no_atom_moved_in_this_functional": true, "nearest_atoms_Å": {"S": [2.43, 2.44, 2.45, 2.45, 2.46, 2.46]}, "guest_off_its_site_Å": 0.03, "largest_move_of_a_host_atom_Å": 0.09, "the_cell's_moment_μB": 0, "highest_filled_orbital": {"eV": 0.88, "percent_on_the_guest": 2}, "lowest_empty_orbital": {"eV": 1.46, "percent_on_the_guest": 0}}}}}, "structure": {"host": {"relaxed_in": "r²SCAN+rVV10", "relaxed_by": "our DFT code", "cell": {"a": 3.173, "c": 12.436}, "sites": [["Mo", "2c", "1/3", "2/3", 0.25], ["S", "4f", "1/3", "2/3", 0.6249]], "starting_structure": "a measured one from the Crystallography Open Database"}, "defect_in_r²SCAN+rVV10": {"supercell_vectors_Å": [[9.52, 0.0, 0.0], [4.76, 8.244, 0.0], [0.0, 0.0, 12.436]], "the_16_nearest_atoms_from_the_guest_by_charge_Å": {"0": [["S", -1.65, -0.94, -1.58], ["S", -1.65, -0.93, 1.58], ["S", -0.01, 1.92, -1.56], ["S", 1.66, -0.96, 1.58], ["S", 0.0, 1.93, 1.57], ["S", 1.67, -0.95, -1.58], ["Mo", -1.62, -2.71, -0.01], ["Mo", 3.17, 0.01, 0.0], ["Mo", -3.18, 0.01, 0.01], ["Mo", 1.65, -2.71, 0.0], ["Mo", 1.56, 2.78, 0.0], ["Mo", -1.55, 2.79, 0.0], ["S", 0.01, -3.6, 1.53], ["S", 0.01, -3.61, -1.54], ["S", -3.16, 1.85, -1.54], ["S", -3.16, 1.86, 1.55]], "-1": [["S", -1.65, -0.96, 1.56], ["S", -1.64, -0.96, -1.58], ["S", 1.65, -0.99, 1.55], ["S", -0.02, 1.93, 1.55], ["S", -0.02, 1.92, -1.58], ["S", 1.65, -0.98, -1.58], ["Mo", 1.55, 2.77, -0.01], ["Mo", 3.17, -0.05, -0.02], ["Mo", -3.19, -0.04, -0.01], ["Mo", -1.58, 2.78, -0.01], ["Mo", -1.62, -2.76, -0.02], ["Mo", 1.62, -2.77, -0.02], ["S", 3.15, 1.81, 1.52], ["S", 3.14, 1.81, -1.55], ["S", -3.16, 1.82, 1.53], ["S", -0.01, -3.66, 1.52]], "-2": [["S", -0.03, 1.91, 1.54], ["S", -0.03, 1.91, -1.56], ["S", -1.67, -0.94, 1.55], ["S", 1.65, -0.97, 1.55], ["S", -1.66, -0.94, -1.57], ["S", 1.65, -0.96, -1.58], ["Mo", 3.16, 0.01, -0.01], ["Mo", 1.54, 2.79, -0.01], ["Mo", 1.66, -2.73, -0.01], ["Mo", -1.68, -2.73, -0.01], ["Mo", -3.21, 0.02, -0.01], ["Mo", -1.59, 2.79, -0.01], ["S", -0.01, -3.59, 1.51], ["S", -0.01, -3.59, -1.54], ["S", 3.15, 1.85, 1.53], ["S", 3.15, 1.85, -1.55]], "-3": [["S", -0.02, 1.9, 1.53], ["S", 1.65, -0.99, 1.53], ["S", -1.65, -0.97, 1.53], ["S", -0.02, 1.9, -1.57], ["S", -1.65, -0.97, -1.56], ["S", 1.64, -0.99, -1.57], ["Mo", 1.56, 2.76, -0.02], ["Mo", 3.18, -0.04, -0.02], ["Mo", -1.58, 2.79, -0.02], ["Mo", -3.22, -0.04, -0.02], ["Mo", -1.64, -2.79, -0.01], ["Mo", 1.64, -2.79, -0.02], ["S", 3.15, 1.81, 1.52], ["S", -3.16, 1.8, 1.52], ["S", 3.15, 1.81, -1.56], ["S", -3.16, 1.81, -1.55]]}}}, "notes": {"on all the methods": ["Charges from +1 to −3 were calculated, in a supercell of 54 atoms whose images lie 9.5 Å apart. There, at one mean-value k-point, away from Γ, VASP relaxed 48 defect structures with PBEsol, and then, with r²SCAN+rVV10, the best at each charge that the defect held. A relaxation stops, often at its first step in the second functional, once it is predicted to gain under 4 meV more in the first or 8 meV in the second (16 after its first step), and that gain is counted. One that runs out of steps may have up to 50 meV left. The size correction (after Kumagai and Oba) uses a static permittivity of 5.8 to 14.8 by axis. That correction takes the crystal as uniform, and served for the search's comparisons of sites, structures and spins in PBEsol and r²SCAN+rVV10, and for relaxation energies. For the formation energies and levels it was then replaced, in each functional and supercell, by a like correction for a Gaussian charge in a stack of dielectric slabs, one for each layer, with 0.7 Å of vacuum between them and the same overall permittivities. That includes a dipole across the nearest gap between layers, whose size was matched to the far atoms' potentials. None of the tests against measurements used the slabs. Of the structures in PBEsol, 28 began from random distortions, at charges of +1, 0, −1, −2 and −3. Where PBEsol left other forms near the best there, the lowest few were relaxed in r²SCAN+rVV10 too. That stage found no clearly lower state that is counted.", "No charge more negative than −3 was calculated, though it may reach one, so a level may be missing, and the formation energy too high.", "This Li has five valence electrons fewer than the Mo that it replaces, so the defect could take electrons as far as a charge of −5, and may well have further acceptor levels.", "Only the nearest neighbours are listed, so longer bonds may be left out.", "Every value leaves out spin–orbit coupling, which in r²SCAN+rVV10 hardly changes the host's gap.", "The host was relaxed with its symmetry kept. On a coarser k-mesh that both codes took, VASP's gap with the supercell's PAW files differs from our DFT code's in HSE06 by +0.013 eV (+0.9%), and in DD-RSH-CAM by +0.011 eV (+0.7%).", "DD-RSH-CAM's share of exact exchange comes from the electronic permittivity in r²SCAN, and wasn't made self-consistent. Fitted to the screening in the random-phase approximation on r²SCAN's bands, its inverse range is 1.39 Å⁻¹.", "The search can still miss a lower structure. In 91 settled defects of a random sample, twelve further random starting structures at each charge that they held lowered the least energy at some Fermi level by over 0.1 eV in 11, in r²SCAN's first supercell. The median of those falls was 0.4 eV (17% of the gap), and the largest 1.9 eV. Counting unstable charges too, 27 of 424 states fell by over 0.1 eV. This record's values include no such further random structures.", "To scale any error here, 0.1 eV is 6.8% of this crystal's gap in HSE06. The tests and other runs of ours that the methods' notes cite mostly used earlier builds of the programs."], "on r²SCAN+rVV10": ["Aligned by the mean electrostatic potential, HSE06's valence-band top lies 0.29 eV below r²SCAN+rVV10's, and its conduction-band bottom 0.17 eV above r²SCAN+rVV10's, whose gap is 1.02 eV with the supercell's settings. Unless it is said below, a deep level stays put while those edges move, so its depth changes by that edge's shift.", "With r²SCAN+rVV10, VASP also relaxed the states that are stable or nearly so in a larger supercell, of 114 atoms whose images lie 13.8 Å apart, and corrected them likewise. That changed their energies by −0.04 eV at 0, −0.11 eV at −1, −0.16 eV at −2 and −0.26 eV at −3. In that cell they and the perfect crystal were last relaxed with four k-points in place of one, which by itself changed their energies by up to 0.02 eV. One more state was run in that cell, but at a charge of +1, a filled level lies too near an empty one there to be sure that it holds its electrons, so its energy is less sure. The results include those changes, while the structures and the relaxation that follows a capture are the first cell's. Any other charge takes the change of the nearest one that was repeated. Counting from the valence-band top, the first cell alone gave (0/−1) at 0.34 eV; (−1/−2) at 0.87 eV; (−2/−3) at 1.34 eV. A still larger cell might move the formation energy by up to as much again, either way.", "No positive state was found to be stable in the gap (though the crossing (+1/0) lies only 0.08 eV inside the valence band).", "At a charge of −3, it has 6 S at 2.44 to 2.48 Å, where Mo had 6 S at 2.40 Å. At a charge of −2, with one unpaired electron and 64% of the atoms' spin on three Mo, it has 6 S at 2.45 to 2.48 Å, where Mo had 6 S at 2.40 Å. At a charge of −1, with two unpaired electrons and 75% of the atoms' spin on five Mo, it has 6 S at 2.46 to 2.49 Å, where Mo had 6 S at 2.40 Å. At a charge of 0, with one unpaired electron and 75% of the atoms' spin on four Mo, it has 6 S at 2.48 Å, where Mo had 6 S at 2.40 Å.", "At a charge of −2 the defect can capture a hole from the valence-band top, which frees 0.83 eV. The atoms then move, by 1.0 amu^½ Å in mass-weighted distance, and give 0.06 eV to phonons, so the emission peaks at 0.77 eV. They relax too little within the cell for the phonons' energy to be told from noise, but by a classical estimate the band is 0.13 eV wide at half its height at 300 K. As it came, that energy is 30 meV, for a Huang–Rhys factor of 2.0, which is only for information. The two states' parabolas cross 2.5 eV up, which is the classical barrier to capture without light. Any error in HSE06's gap passes into these energies. With so little relaxation the barrier can't be told from noise either. In our tests of an earlier version of this method in GaN, emission peaks were 0.15 to 0.9 eV too low, or 4 to 26% of its gap.", "Each layer's mean position in its plane was held, since in a supercell one defect can make whole layers slide, as it couldn't in a large crystal. The spin isn't settled, since in the first supercell, with three unpaired electrons the charge of 0 lies only about 0.15 eV higher than with one; and with no unpaired electrons the charge of −1 lies only about 0.08 eV higher than with two; and with three unpaired electrons the charge of −2 lies only about 0.03 eV higher than with one. That near the conduction-band bottom, and at so high a charge, (−2/−3) may not lie in the gap at all, given the error of the correction for the cell's size. No sure result came of the search for a distortion that traps a hole at a charge of −3, so a lower state at a charge of −2 may have been missed.", "These further numbers aren't settled. At a charge of −2 the search for a trapped hole found one that is bound by 0.92 eV, but only 23% of it lies on its leading atom. The distortion that traps the hole costs 0.14 eV, so that its light would peak at 0.42 eV.", "The size correction reaches 1.6 eV in the first supercell, so the energy at a charge of −3 is less sure.", "The chemical potentials rest on energies at 0 K in r²SCAN+rVV10, by our DFT code, of the elements, the host and any competing phases, each relaxed within its symmetry and searched for lower magnetic states in small cells. Those phases were picked from lists of known and predicted crystals by earlier calculations and learned potentials' estimates, so one may have been missed. Unmeasured cells that seem to be only the host with a little of the guest weren't counted."], "on HSE06": ["Our DFT code then relaxed the perfect cell and nine of the defect's structures in HSE06, on the same lattice but without dispersion forces. The perfect cell's atoms moved by up to 0.02 Å, which gained 0.14 eV, and the defect's structures were given the same moves beforehand. The valence-band top and the gap of 1.35 eV are HSE06's by our DFT code for the crystal's own cell, whose atoms were relaxed likewise, but on a k-mesh and with its symmetry kept. That narrowed the gap by 0.13 eV.", "At each structure's end our DFT code searched for a lower electronic state, with the net spin free. The atoms were held in that search, so it can miss a state that is lower only once they have moved. At a charge of −3 the state that counts is that search's, with opposed moments and no net spin, and lies 0.05 eV below the state with no net spin from which the search began, which is part of its gain on relaxing.", "At a charge of −3 the defect was also relaxed from the structure and spin that it has in DD-RSH-CAM, which gave no clearly lower state that it holds tightly.", "With r²SCAN+rVV10, VASP also relaxed the states that are stable or nearly so in a larger supercell, of 114 atoms whose images lie 13.8 Å apart, and corrected them likewise. That changed their energies by −0.04 eV at 0, −0.11 eV at −1, −0.16 eV at −2 and −0.26 eV at −3. In that cell they and the perfect crystal were last relaxed with four k-points in place of one, which by itself changed their energies by up to 0.02 eV. One more state was run in that cell, but at a charge of +1, a filled level lies too near an empty one there to be sure that it holds its electrons, so its energy is less sure. HSE06 wasn't run in that cell, and its energies at those charges are given the same changes. Any other charge takes the change of the nearest one that was repeated.", "As the Fermi level rises through the gap, the defect's charge goes from 0 to −1, then −2, then −3. (0/−1) lies 0.07 eV above the valence-band top and 1.28 eV below the conduction-band bottom. (−1/−2) lies 0.65 eV above the valence-band top and 0.69 eV below the conduction-band bottom. (−2/−3) lies 1.10 eV above the valence-band top and 0.25 eV below the conduction-band bottom. No positive state was found to be stable in the gap (though the crossing (+1/0) lies only 0.27 eV inside the valence band).", "Counting from the valence-band top, the study from r²SCAN+rVV10's energies, in HSE06's gap of 1.48 eV on r²SCAN's structure, has (0/−1) at 0.27 eV; (−1/−2) at 0.83 eV; (−2/−3) at 1.24 eV.", "At a charge of −3, it has 6 S at 2.43 to 2.46 Å, where Mo had 6 S at 2.39 Å. At a charge of −2, with one unpaired electron and 87% of the atoms' spin on six Mo, it has 6 S at 2.45 Å, where Mo had 6 S at 2.39 Å. At a charge of −1, with two unpaired electrons and 64% of the atoms' spin on four Mo, it has 6 S at 2.45 to 2.48 Å, where Mo had 6 S at 2.39 Å. At a charge of 0, with one unpaired electron and 74% of the atoms' spin on four Mo, it has 6 S at 2.47 Å, where Mo had 6 S at 2.39 Å.", "The defect's own relaxation in HSE06 gained 0.01 eV at +1, 0.01 eV at 0, 0.01 eV at −1, 0.03 eV at −2 and 0.05 eV at −3.", "At a charge of −1 the defect can capture an electron from the conduction-band bottom, which frees 0.69 eV. The atoms then move, by 0.8 amu^½ Å in mass-weighted distance, and give 0.02 eV to phonons, so the emission peaks at 0.67 eV. They relax too little within the cell for the phonons' energy to be told from noise, but by a classical estimate the band is 0.08 eV wide at half its height at 300 K. As it came, that energy is 36 meV, for a Huang–Rhys factor of 0.6, which is only for information. The two states' parabolas cross 5.0 eV up, which is the classical barrier to capture without light. Any error in HSE06's gap passes into these energies. With so little relaxation the barrier can't be told from noise either. This hybrid's light, as it's calculated here, wasn't checked against measurement.", "Each layer's mean position in its plane was held, since in a supercell one defect can make whole layers slide, as it couldn't in a large crystal. That near the conduction-band bottom, and at so high a charge, (−2/−3) may not lie in the gap at all, given the error of the correction for the cell's size. No sure result came of the search for a distortion that traps a hole at a charge of −3, so a lower state at a charge of −2 may have been missed."], "on DD-RSH-CAM": ["Our DFT code then relaxed the perfect cell and nine of the defect's structures in DD-RSH-CAM, on the same lattice but without dispersion forces. The perfect cell's atoms moved by up to 0.02 Å, which gained 0.15 eV, and the defect's structures were given the same moves beforehand. The valence-band top and the gap of 1.38 eV are DD-RSH-CAM's by our DFT code for the crystal's own cell, whose atoms were relaxed likewise, but on a k-mesh and with its symmetry kept. That narrowed the gap by 0.11 eV. DD-RSH-CAM's share of exact exchange falls from 100% at short range to 8% at long range, which is the inverse of the crystal's electronic permittivity, and is half way between at 0.3 Å. Where a band edge is made of d levels whose shell isn't full, DD-RSH-CAM's gap can be far too wide: by 1 to 3 eV in the monoxides from MnO to NiO (Liu et al., 2020, J. Phys.: Condens. Matter 32, 015502). In our tests it is 0.7 eV too wide in TiO₂, whose shell is empty, and in LiCoO₂, whose cobalt has no moment, it is 6.5 eV where HSE06 gives 4.2.", "At each structure's end our DFT code searched for a lower electronic state, with the net spin free. The atoms were held in that search, so it can miss a state that is lower only once they have moved. For the states that count it found none more than 0.03 eV lower.", "At a charge of −3 the defect was also relaxed from the structure and spin that it has in HSE06, which gave the state that counts, whose gain on relaxing is from there.", "With r²SCAN+rVV10, VASP also relaxed the states that are stable or nearly so in a larger supercell, of 114 atoms whose images lie 13.8 Å apart, and corrected them likewise. That changed their energies by −0.04 eV at 0, −0.11 eV at −1, −0.16 eV at −2 and −0.26 eV at −3. In that cell they and the perfect crystal were last relaxed with four k-points in place of one, which by itself changed their energies by up to 0.02 eV. One more state was run in that cell, but at a charge of +1, a filled level lies too near an empty one there to be sure that it holds its electrons, so its energy is less sure. DD-RSH-CAM wasn't run in that cell, and its energies at those charges are given the same changes. Any other charge takes the change of the nearest one that was repeated.", "As the Fermi level rises through the gap, the defect's charge goes from 0 to −1, then −2, then −3. (0/−1) lies 0.10 eV above the valence-band top and 1.28 eV below the conduction-band bottom. (−1/−2) lies 0.69 eV above the valence-band top and 0.69 eV below the conduction-band bottom. (−2/−3) lies 1.12 eV above the valence-band top and 0.26 eV below the conduction-band bottom. No positive state was found to be stable in the gap (though the crossing (+1/0) lies only 0.23 eV inside the valence band).", "Counting from the valence-band top, the study from r²SCAN+rVV10's energies, in HSE06's gap of 1.5 eV, has (0/−1) at 0.27 eV; (−1/−2) at 0.83 eV; (−2/−3) at 1.24 eV. That puts (0/−1) 1.21 eV, (−1/−2) 0.65 eV and (−2/−3) 0.23 eV below HSE06's conduction-band bottom.", "At a charge of −3, it has 6 S at 2.43 to 2.46 Å, where Mo had 6 S at 2.39 Å. At a charge of −2, with one unpaired electron and 87% of the atoms' spin on six Mo, it has 6 S at 2.45 Å, where Mo had 6 S at 2.39 Å. At a charge of −1, with two unpaired electrons and 64% of the atoms' spin on four Mo, it has 6 S at 2.45 to 2.48 Å, where Mo had 6 S at 2.39 Å. At a charge of 0, with one unpaired electron and 73% of the atoms' spin on four Mo, it has 6 S at 2.47 Å, where Mo had 6 S at 2.39 Å.", "The defect's own relaxation in DD-RSH-CAM gained 0.01 eV at +1, 0.01 eV at 0, 0.01 eV at −1, 0.03 eV at −2 and 0.00 eV at −3.", "At a charge of −1 the defect can capture an electron from the conduction-band bottom, which frees 0.69 eV. The atoms then move, by 0.8 amu^½ Å in mass-weighted distance, and give 0.02 eV to phonons, so the emission peaks at 0.67 eV. They relax too little within the cell for the phonons' energy to be told from noise, but by a classical estimate the band is 0.08 eV wide at half its height at 300 K. As it came, that energy is 35 meV, for a Huang–Rhys factor of 0.7, which is only for information. The two states' parabolas cross 4.7 eV up, which is the classical barrier to capture without light. Any error in DD-RSH-CAM's gap passes into these energies. With so little relaxation the barrier can't be told from noise either. This hybrid's light, as it's calculated here, wasn't checked against measurement.", "Each layer's mean position in its plane was held, since in a supercell one defect can make whole layers slide, as it couldn't in a large crystal. That near the conduction-band bottom, and at so high a charge, (−2/−3) may not lie in the gap at all, given the error of the correction for the cell's size. No sure result came of the search for a distortion that traps a hole at a charge of −3, so a lower state at a charge of −2 may have been missed."]}, "run_times": ["HSE06 single point, with a search for lower states, in our DFT code (54 atoms): 11 s on one H200.", "HSE06 relaxation, with a search for lower states, in our DFT code (54 atoms): 10 s on one H200.", "HSE06 band edges of the host in our DFT code (6 atoms): 6 s on 16 vCPUs (AMD EPYC).", "HSE06 relaxation of the host's own cell in our DFT code (6 atoms): 13 s on 8 vCPUs (AMD EPYC).", "HSE06 band edges of the host in our DFT code (6 atoms): 16 s on 8 vCPUs (Intel Xeon).", "HSE06 relaxation, with a search for lower states, in our DFT code, 8 runs (54 atoms): 355 to 1,706 s each on 8 vCPUs (AMD EPYC, Intel Xeon).", "DD-RSH-CAM single point, with a search for lower states, in our DFT code (54 atoms): 20 s on one H200.", "DD-RSH-CAM relaxation, with a search for lower states, in our DFT code, 2 runs (54 atoms): 12 to 36 s each on one H200.", "DD-RSH-CAM band edges of the host in our DFT code (6 atoms): 6 s on 16 vCPUs (AMD EPYC).", "DD-RSH-CAM relaxation of the host's own cell in our DFT code (6 atoms): 11 s on 8 vCPUs (AMD EPYC).", "DD-RSH-CAM band edges of the host in our DFT code (6 atoms): 17 s on 8 vCPUs (Intel Xeon).", "DD-RSH-CAM relaxation, with a search for lower states, in our DFT code, 8 runs (54 atoms): 388 to 2,243 s each on 8 vCPUs (AMD EPYC, Intel Xeon).", "HSE06 single point, with a search for lower states, in our DFT code (54 atoms): 18 s on one H100.", "DD-RSH-CAM single point, with a search for lower states, in our DFT code (54 atoms): 23 s on one H100.", "HSE06 single point of a reference in our DFT code, 2 runs (1 atoms): 7 to 11 s each on 8 vCPUs (AMD EPYC).", "r²SCAN+rVV10 single point, with a search for lower states, in our DFT code, 5 runs (54 atoms): 97 to 600 s each on 8 vCPUs (AMD EPYC, Intel Xeon).", "r²SCAN+rVV10 single point of a reference in our DFT code, 2 runs (1 atoms): 4 to 7 s each on 8 vCPUs (AMD EPYC, Intel Xeon).", "G₀W₀ of the host in our DFT code (6 atoms): 5 s on 32 vCPUs (AMD EPYC).", "G₀W₀ of a doped supercell in our DFT code (54 atoms): 51 s on 16 vCPUs (AMD EPYC)."]}